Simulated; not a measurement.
{"formula": "K2Ca2OsO6", "space_group": "C2/m", "property": "refractive index and optical absorption", "method": {"name": "r²SCAN by independent particles, moved to HSE06's gap, without excitons, local fields, phonons or spin–orbit coupling", "program": "dft", "known_error": "We have no test on magnets, and in our tests on 54 other crystals with direct gaps over 1.2 eV, it missed the refractive index measured below the gap by 3% on average."}, "notes": ["Spin–orbit coupling, which is left out, may change the gap and this spectrum.", "The onsets share the error of HSE06's gap. In our one test on a magnet of a 4d or 5d metal HSE06's gap was about 2 eV wider than the measured one, and in 44 magnetic insulators of 3d metals it missed by 0.7 eV on average.", "The remaining notes are on the crystal's structure and ground state.", "The magnetic orders were compared without spin–orbit coupling, which is strong on Os, and can change which is lowest.", "r²SCAN can choose the wrong magnetic order, or give one to a crystal that really has none."], "caution": "Some of these results are doubtful; see the notes after them.", "structure": {"cell": {"a": 5.825, "b": 9.711, "c": 6.491, "beta": 107.79}, "sites": [["K", "4g", 0, 0.1696, 0], ["Ca", "4h", 0, 0.3376, 0.5], ["Os", "2c", 0, 0, 0.5], ["O", "4i", 0.2227, 0, 0.3211], ["O", "8j", 0.1965, 0.1426, 0.674]], "relaxed_in": "r²SCAN", "starting_structure": "a calculated one from the Alexandria database"}, "values": {"refractive_index_at_long_wavelengths": 2.1, "electronic_permittivity": 4.42, "refractive_index_at_589_nm": 1.69, "refractive_index_at_589_nm_by_polarisation": {"along b": 1.12, "at 18° from a": 1.82, "at 35° from c": 2.01}, "birefringence_at_long_wavelengths": 0.464, "birefringence_at_589_nm": 0.885, "abbe_number": null, "onset_of_direct_absorption_at_1_per_μm_eV": 1.54, "onset_above_band_gap_eV": 0.03, "onset_of_direct_absorption_at_10_per_μm_eV": 1.57, "direct_absorption_at_589_nm_per_μm": 0.019, "efficiency_of_an_ideal_solar_cell_0.5_μm_thick_by_direct_absorption_percent": 14.9}, "ground_state": {"method": "r²SCAN", "program": "dft", "energy_above_hull_meV_per_atom": 52, "magnetic_order": "antiferromagnetic"}, "notes_on_the_results": {"notes": ["Every transition is moved up by 1.21 eV, which makes the least direct gap 1.54 eV, as in HSE06. The band gap in HSE06 is 1.51 eV, and without phonons nothing is absorbed between the two.", "The transition across r²SCAN's least direct gap is forbidden or nearly so: its Kane energy 2|p|²/m is under 0.01 eV. No transition at that point up to 3.0 eV higher has a mean Kane energy of 1 eV. But absorption is strong just above that gap, so the transition across the least direct gap doesn't describe the edge.", "Some polarisation reaches 1 per μm at 1.54 eV, and each has done so by 2.32 eV. But they don't all reach it at once until 3.58 eV.", "Up to 9 eV, the mean ε₂, smoothed by 0.1 eV, has 7 peaks, of which the lowest in energy and the most prominent are 5.7 at 1.7 eV, 6.0 at 4.8 eV, 1.1 at 6.4 eV and 3.5 at 8.1 eV.", "Light of 589 nm lies above the direct gap, so the index there is the real part of a complex one, which we haven't tested and which can change fast with the wavelength. The mean index rises by 1.0141 from 656 to 486 nm, for an Abbe number of 0.7, which doesn't count, since the crystal absorbs at or near those wavelengths.", "Sunlight (AM1.5G) offers 28.7 mA/cm² above the band gap of 1.51 eV, of which a film 500 nm thick on a mirror, with no reflection at its front, absorbs 13.6. With only the radiative loss of a perfect absorber with that gap, a film's efficiency would be 14.9%. That is as uncertain as the absorption near the edge.", "The shift exceeds the gap that it corrects, so the strength of the absorption near the edge is uncertain. Where that absorption is strong, the index is uncertain too, even at long wavelengths. In a magnet one shift for all transitions is crude, and those within an ion's own shell, which colour many such crystals, are missing. If p, d or f levels of Os form a band edge, spin–orbit coupling mixes them, which can brighten a weak or forbidden transition, though not one that parity forbids, and can shrink the spread between polarisations.", "HSE06 can hold up moments and open a false gap in a compound of a 4d or 5d metal that is really a metal, as many ruthenates and molybdates are.", "The remaining notes are on the crystal's structure and ground state.", "Without a U, the gap in r²SCAN of a compound with moments on an open d shell can be several times too narrow."]}, "run_times": {"this_property": ["HSE06 single point with band energies (22 atoms, 30 k-points, bands at 7 k-points, spin-polarised): 99 s on 16 vCPUs (Intel Xeon).", "r²SCAN single point with independent-particle optics (22 atoms, 120 k-points, 192 bands, k·p interpolation between the k-points, spin-polarised): 1.8 min on 16 vCPUs (Intel Xeon).", "r²SCAN single point with independent-particle optics (22 atoms, 120 k-points, 1 k-point for the optics, 56 empty bands, spin-polarised): 57 s on 16 vCPUs (Intel Xeon).", "Together these used 71 vCPU-minutes."]}}